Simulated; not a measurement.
{"material": "amorphous B₄₅C₄₀N₁₅ at 2.790 g/cm³", "family": "covalent amorphous films", "design": {"base": "B", "second": "N", "second_percent": 15, "third": "C", "third_percent": 40, "fourth": null, "fourth_percent": 0, "packing": 88}, "nominal_atomic_percent": {"B": 45.0, "C": 40.0, "N": 15.0}, "method": "One cell of this glass, which learned potentials quenched from the melt and DFT then relaxed. One cell's values scatter about the glass's. Springs hindered gas molecules from forming while it was hot, and where there is Si they also hinder any O from bonding to C or H. The density is an input. So fast a quench leaves far more dangling bonds than a real film has, and the composition may really crystallise or unmix. VASP then calculated the cells in r²SCAN+rVV10 at one k-point, without spin. A cell counts as relaxed if no force is over 0.15 eV/Å. A learned potential proposes how the ions follow a strain or a field, and directions in which it slides are pinned. That can leave one cell's modulus a fifth too high. The moduli are Voigt's averages, an upper bound. Neighbours are counted within 0.4 Å of the sum of their covalent radii but not across four-membered rings, and their means are over the atoms other than hydrogen. The mean bond length averages each kind of bond's median, and leaves out bonds to hydrogen. The formation energy is from the elements' crystals and molecules, whose runs had their own cutoff and k-meshes, with no correction. The electrons' responses are plain r²SCAN's. The spectrum is of independent electrons on a finer mesh, with the empty bands raised by HSE06's shift. The index is at 633 nm, from ε∞ in a finite field, with that spectrum's dispersion. A defect's absorption can pull a cell's index below √ε∞.", "check_against_measurements": {"summary": "Against measurements on deposited films, at their measured densities, this method's mean error, and its root-mean-square error in a change, were: Young's modulus 15% high and 31% (9 cases, and 4 with no value); index 31% high and 76% (10 cases, and 7 with no value); dielectric constant κ 4% low and 23% (13 cases, and 1 with no value). Over amorphous materials of all sorts, they were 1% high and 2% for 50 bond lengths, and 1% high and 13% for 53 coordination numbers. The index did no better than predicting no change. No formation energy or thermal conductivity was compared.", "properties": {"Young's modulus": {"bar": "missed, with an error in a change of 31%, against a bar of 22% and 143% for predicting no change", "least_change_taken_as_resolved": "37%"}, "dielectric constant κ": {"bar": "missed, with an error in a change of 23%, against a bar of 15% and 40% for predicting no change", "least_change_taken_as_resolved": "27%"}, "mean bond length": {"bar": "missed, with an error in a change of 2.7% among films, against a bar of 2% and 22% for predicting no change", "least_change_taken_as_resolved": "4%"}, "mean coordination number": {"bar": "missed, with an error in a change of 13% (15% among films), against a bar of 10% and 69% for predicting no change", "least_change_taken_as_resolved": "17%"}}, "failed": {"refractive index": "an error in a change of 76%, against a bar of 3.5% and 18% for predicting no change"}}, "atoms_in_the_cell": {"B": 45, "C": 40, "N": 15}, "density_g_per_cm3": 2.79, "youngs_modulus_gpa": 406.379, "mean_coordination": 3.7, "mean_bond_length_angstrom": 1.563, "formation_energy_ev_per_atom": 0.06, "pressure_gpa": 8.464, "bulk_modulus_gpa": 257.728, "shear_modulus_gpa": 164.233, "failures": [], "structure_from_the_learned_potential": {"cubic_cell_side_angstrom": 8.881, "positions_angstrom": {"B": [[2.059, 6.977, 5.19], [7.884, 3.421, 6.682], [3.213, 2.51, 4.05], [2.477, 1.529, 7.002], [3.632, 5.931, 2.291], [1.526, 0.861, 2.689], [4.732, 4.873, 0.434], [5.072, 8.278, 6.023], [0.673, 5.577, 1.033], [4.967, 0.013, 2.941], [4.978, 1.555, 7.4], [8.049, 1.255, 5.176], [0.591, 2.889, 4.752], [1.126, 8.525, 5.615], [4.804, 7.351, 3.78], [8.387, 1.598, 1.401], [5.841, 4.245, 7.216], [7.085, 6.712, 5.53], [5.896, 6.522, 1.442], [8.377, 6.384, 4.213], [7.939, 5.929, 7.852], [3.747, 2.484, 1.775], [5.482, 3.25, 5.339], [3.51, 8.432, 8.182], [8.177, 8.121, 0.379], [3.233, 6.554, 6.405], [0.486, 2.631, 8.213], [1.519, 7.208, 6.835], [6.277, 8.408, 3.751], [3.42, 0.856, 1.364], [0.976, 0.151, 8.135], [2.866, 1.799, 0.107], [1.29, 5.043, 7.692], [5.461, 6.631, 7.623], [3.876, 4.034, 3.895], [2.055, 6.907, 0.426], [7.161, 3.619, 0.192], [6.023, 1.627, 5.26], [7.841, 8.121, 6.626], [1.37, 3.153, 1.616], [0.183, 5.473, 5.613], [5.92, 5.325, 3.536], [8.049, 4.258, 2.688], [2.26, 7.688, 3.075], [1.576, 5.084, 3.298]], "C": [[6.189, 1.014, 8.353], [2.354, 3.008, 6.468], [7.291, 4.403, 7.739], [8.387, 6.608, 0.757], [3.596, 3.776, 6.603], [3.771, 8.281, 0.878], [4.027, 1.05, 3.888], [7.358, 6.681, 1.977], [5.679, 1.194, 3.715], [4.944, 0.066, 1.429], [7.449, 8.132, 2.71], [7.586, 1.871, 6.474], [6.155, 2.279, 2.808], [1.114, 5.964, 4.46], [3.034, 1.411, 2.818], [0.651, 4.433, 2.157], [7.389, 0.987, 7.614], [0.125, 3.94, 5.8], [2.756, 3.275, 0.872], [7.412, 5.609, 3.116], [8.499, 8.644, 5.191], [3.263, 7.682, 4.385], [5.773, 3.777, 0.93], [3.184, 4.605, 0.502], [2.047, 5.449, 0.043], [5.281, 2.849, 1.867], [8.368, 8.819, 7.912], [8.592, 7.998, 3.747], [8.279, 2.271, 4.034], [7.537, 0.217, 1.472], [4.856, 3.109, 6.86], [1.074, 3.653, 7.051], [2.926, 7.229, 1.667], [2.013, 2.299, 5.092], [6.187, 0.415, 0.729], [3.314, 0.181, 4.826], [7.45, 2.833, 3.088], [5.892, 7.484, 4.943], [3.826, 5.175, 6.539], [2.188, 0.779, 5.528]], "N": [[7.017, 6.877, 7.032], [3.043, 5.002, 3.192], [1.949, 7.925, 8.155], [4.254, 7.565, 7.09], [0.458, 6.08, 7.015], [8.27, 2.649, 0.329], [1.032, 8.457, 3.146], [5.038, 6.192, 2.654], [0.812, 1.803, 1.937], [5.253, 4.338, 4.334], [5.345, 6.243, 0.185], [1.429, 1.491, 8.211], [5.296, 0.752, 6.155], [5.101, 5.39, 6.924], [3.618, 1.089, 7.846]]}}, "structure_relaxed_by_dft": {"cubic_cell_side_angstrom": 8.881, "positions_angstrom": {"B": [[2.115, 6.936, 5.159], [7.865, 3.439, 6.653], [3.183, 2.498, 4.008], [2.482, 1.538, 7.039], [3.634, 5.896, 2.243], [1.507, 0.859, 2.73], [4.682, 4.887, 0.453], [5.078, 8.268, 6.03], [0.662, 5.56, 1.039], [4.974, 0.048, 2.942], [4.977, 1.561, 7.394], [8.018, 1.263, 5.167], [0.598, 2.849, 4.757], [1.118, 8.578, 5.574], [4.8, 7.342, 3.766], [8.393, 1.598, 1.388], [5.892, 4.255, 7.149], [7.064, 6.674, 5.5], [5.898, 6.533, 1.457], [8.366, 6.389, 4.212], [7.953, 5.924, 7.804], [3.715, 2.444, 1.713], [5.477, 3.259, 5.321], [3.509, 8.441, 8.184], [8.213, 8.121, 0.376], [3.25, 6.551, 6.478], [0.503, 2.646, 8.238], [1.579, 7.172, 6.806], [6.261, 8.372, 3.743], [3.453, 0.839, 1.38], [0.987, 0.176, 8.115], [2.875, 1.822, 0.122], [1.272, 5.034, 7.696], [5.458, 6.613, 7.643], [3.858, 4.026, 3.863], [2.056, 6.929, 0.412], [7.129, 3.613, 0.15], [6.032, 1.644, 5.276], [7.913, 8.071, 6.635], [1.377, 3.15, 1.65], [0.222, 5.454, 5.592], [5.899, 5.308, 3.528], [8.055, 4.278, 2.685], [2.257, 7.683, 3.1], [1.584, 5.078, 3.273]], "C": [[6.182, 1.043, 8.354], [2.363, 2.999, 6.487], [7.335, 4.413, 7.722], [8.414, 6.635, 0.798], [3.611, 3.779, 6.623], [3.72, 8.281, 0.897], [4.042, 1.078, 3.913], [7.353, 6.709, 1.987], [5.691, 1.236, 3.733], [4.943, 0.085, 1.432], [7.44, 8.127, 2.712], [7.534, 1.893, 6.447], [6.144, 2.299, 2.797], [1.113, 5.973, 4.42], [3.016, 1.392, 2.83], [0.64, 4.426, 2.182], [7.387, 1.057, 7.65], [0.124, 3.92, 5.778], [2.708, 3.28, 0.85], [7.391, 5.608, 3.116], [8.475, 8.663, 5.214], [3.306, 7.678, 4.38], [5.721, 3.779, 0.891], [3.157, 4.612, 0.486], [1.994, 5.453, 0.072], [5.267, 2.828, 1.825], [8.376, 8.845, 7.893], [8.579, 7.987, 3.757], [8.268, 2.306, 4.029], [7.52, 0.204, 1.455], [4.874, 3.106, 6.865], [1.074, 3.641, 7.059], [2.887, 7.22, 1.692], [2.032, 2.3, 5.101], [6.165, 0.433, 0.733], [3.363, 0.194, 4.857], [7.439, 2.867, 3.07], [5.885, 7.468, 4.942], [3.84, 5.173, 6.579], [2.196, 0.781, 5.523]], "N": [[7.058, 6.886, 7.0], [3.033, 4.979, 3.177], [1.949, 7.933, 8.106], [4.272, 7.568, 7.115], [0.491, 6.073, 6.987], [8.251, 2.634, 0.304], [1.032, 8.455, 3.194], [5.027, 6.213, 2.667], [0.805, 1.8, 1.964], [5.236, 4.305, 4.307], [5.362, 6.228, 0.196], [1.451, 1.494, 8.278], [5.289, 0.743, 6.155], [5.159, 5.402, 6.867], [3.63, 1.096, 7.86]]}}, "run_times": ["melt and quenches on learned NEPs in LAMMPS, and an anneal on PET-MAD-S 1.6, 6 runs (100 atoms): 8,362 to 11,334 s each on 4 vCPUs (AMD EPYC).", "r²SCAN+rVV10 relaxation in VASP, 5 runs (100 atoms): 341 to 1,045 s each on 16 vCPUs (AMD EPYC, Intel Xeon).", "r²SCAN response to a field in VASP, 4 runs (100 atoms): 342 to 1,012 s each on 16 vCPUs (AMD EPYC, Intel Xeon).", "r²SCAN+rVV10 force constants in VASP, 4 runs (100 atoms): 253 to 649 s each on 16 vCPUs (AMD EPYC, Intel Xeon).", "r²SCAN+rVV10 elastic constants in VASP, 4 runs (100 atoms): 472 to 767 s each on 16 vCPUs (AMD EPYC, Intel Xeon).", "HSE06 levels in VASP, 4 runs (100 atoms): 39 to 70 s each on 16 vCPUs (AMD EPYC, Intel Xeon).", "r²SCAN optical spectrum in VASP, 4 runs (100 atoms): 222 to 294 s each on 16 vCPUs (AMD EPYC).", "r²SCAN+rVV10 elastic constants in VASP, with no result: 363 s on 16 vCPUs (AMD EPYC)."]}